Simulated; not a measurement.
{"formula": "Ba2CrNbO6", "space_group": "P6_3/mmc", "property": "surface energy and band edges", "of": {"face": "(1 0 -1 2)", "termination": "half a plane of O, with Nb at 0.17 Å beneath it as cut"}, "method": {"name": "r²SCAN+U (U = 1 eV on Cr) on a slab, with HSE06 for the band edges that are marked so", "program": "dft", "known_error": "Magnets with a gap are untested, and on ten faces of other crystals ionisation energies were on average 0.8 eV too low in r²SCAN and 0.4 eV off in HSE06, and up to 1.7 and 1.1 too low. No slab in those tests had a U."}, "notes": ["The slab was started in the crystal's magnetic order, and no other was tried at the face.", "The band edges are the crystal's own, and leave out the face's states in the gap.", "The moments are sizes, for each element's outermost atoms, however deep those lie. Each is within a sphere whose radius is about 0.4 of its atom's shortest bond, so a change in that bond at the face changes the value by that alone.", "The cut leaves half of one plane on each side, and a face that ends in a whole plane can have very different values.", "With a U, the d or f electrons at a face may have several states, and no other was sought.", "The slab is bare and stoichiometric. A learned potential (PET-OMat) chose its cut and starting positions, from which r²SCAN+U relaxed it, with its middle held. A reconstruction may have been missed.", "The remaining notes are on the crystal's structure and ground state.", "In our tests on oxides, the gap in r²SCAN with a U missed measured ones by 0.5 eV on average, and was about as often too wide as too narrow.", "r²SCAN+U can choose the wrong magnetic order, or give one to a crystal that really has none."], "caution": "Some of these results are doubtful; see the notes after them.", "structure": {"cell": {"a": 5.749, "c": 18.842}, "sites": [["Ba", "2a", 0, 0, 0], ["Ba", "2c", "1/3", "2/3", 0.25], ["Ba", "4f", "1/3", "2/3", 0.6409], ["Cr", "4e", 0, 0, 0.183], ["Nb", "4f", "1/3", "2/3", 0.0644], ["O", "6g", 0.5, 0, 0], ["O", "6h", 0.8496, 0.6992, 0.25], ["O", "12k", 0.1696, 0.3392, 0.1212]], "relaxed_in": "r²SCAN+U (U = 1 eV on Cr)", "starting_structure": "a calculated one from the Materials Project", "slab": {"atoms": 240, "thickness_A": 26.4, "surface_cell": {"a": 5.75, "b": 21.31, "gamma": 90.0}}}, "values": {"surface_energy_J_per_m2": 1.51, "ionisation_energy_eV": 5.23, "electron_affinity_eV": 3.08, "ionisation_energy_hse06_eV": 6.07, "electron_affinity_hse06_eV": 2.82, "gap_at_face_eV": 0.55, "filled_surface_states_above_valence_top_eV": 1.39, "empty_surface_states_below_conduction_bottom_eV": 0.21, "tensile_surface_stress_averaged_over_directions_N_per_m": -0.2, "outer_atoms_move_out_from_slab_middle_A": {"O": {"least": -0.2, "greatest": 0.32}}, "moment_within_spheres_of_topmost_atoms_μB": {"Cr": 2.12}, "their_moment_within_spheres_in_the_crystal_μB": {"Cr": 2.33}}, "ground_state": {"method": "r²SCAN+U", "program": "dft", "energy_above_hull_meV_per_atom": 0, "magnetic_order": "antiferromagnetic"}, "notes_on_the_results": {"notes": ["Relaxing moves O atoms by up to 1.5 Å, so the values are of a face that has rearranged, and may no longer end as it was cut.", "The cut breaks 22.9 Ba–O (2.84 to 3.13 Å), 6.5 Cr–O (1.96 to 2.05 Å) and 4.9 Nb–O (1.95 to 2.06 Å) bonds per nm², for the two new faces together.", "Another cut of this face, which the learned potential puts about as low or lower, wasn't calculated to the end or failed a check."]}, "run_times": {"this_property": ["The learned potential PET-OMat, first guess at the structure, which DFT may not use (80 atoms): 21 s on 4 vCPUs (AMD EPYC).", "The learned potential PET-OMat, screening and relaxations of candidate slabs, 9 runs: from 8 s (at most 96 atoms) to 7.4 min (at most 200 atoms, 4 faces) on 16 vCPUs, summing to 22 min.", "r²SCAN+U relaxation in a fixed cell, 6 runs (spin-polarised, cell with vacuum): from 4.6 min (160 atoms, 2 k-points, 8 steps) to 11 min (240 atoms, 2 k-points, 9 steps) on 16 vCPUs (AMD EPYC), summing to 44 min.", "r²SCAN+U relaxation in a fixed cell, 2 runs (240 atoms, spin-polarised, cell with vacuum): 3.9 min (3 k-points, 5 steps) and 13 min (8 k-points, 9 steps) on 32 vCPUs (AMD EPYC).", "r²SCAN+U single point, 21 runs (spin-polarised): from 27 s (80 atoms, 12 k-points) to 16 min (160 atoms, 12 k-points, cell with vacuum) on 16 vCPUs (AMD EPYC), summing to 2.0 h.", "r²SCAN+U single point, 5 runs (spin-polarised, cell with vacuum): from 8.2 min (240 atoms, 10 k-points) to 57 min (160 atoms, 60 k-points) on 32 vCPUs, summing to 2.6 h.", "r²SCAN+U single point with band energies, 3 runs (spin-polarised): from 21 s (80 atoms, 6 k-points, bands at 1 k-point) to 25 min (240 atoms, 8 k-points, bands at 13 k-points, cell with vacuum) on 16 vCPUs (AMD EPYC), summing to 26 min.", "r²SCAN+U single point with band energies, 3 runs (240 atoms, spin-polarised, cell with vacuum): from 13 min (6 k-points, bands at 9 k-points) to 18 min (10 k-points, bands at 13 k-points) on 32 vCPUs (AMD EPYC), summing to 48 min.", "HSE06 single point with band energies (80 atoms, 6 k-points, bands at 3 k-points, spin-polarised): 1.8 min on 32 vCPUs (AMD EPYC).", "HSE06 single point, 3 runs (160 atoms, 3 k-points, spin-polarised, cell with vacuum): 9.6 to 15 min each on 32 vCPUs (Intel Xeon), summing to 35 min.", "HSE06 single point (160 atoms, 2 k-points, spin-polarised, cell with vacuum): 19 min on 16 vCPUs (AMD EPYC).", "Together these used 200 vCPU-hours.", "These runs were for 7 cuts of its faces together."]}}